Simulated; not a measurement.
{"formula": "BiScS2", "space_group": "R-3m", "property": "plasma frequency and Fermi velocity", "method": {"name": "r²SCAN", "program": "The DFT code and BoltzTraP2 26.3.1", "known_error": "In our tests on 28 metals, its plasma frequencies missed the measured ones by 13% in the median and were mostly too high, most of all in the magnets Fe and FeSn, at 1.7 and 2.6 times the measured."}, "notes": ["BoltzTraP2 interpolated the bands from 598 irreducible k-points. The sums over the Fermi surface are at 300 K, without spin–orbit coupling. The plasma frequency is Drude's, unscreened. All electrons are taken to have one mean free path λ, which isn't calculated. Correlations that make electrons heavier are left out."], "values": {"plasma_frequency_eV": 4.4, "rms_fermi_velocity_1e5_m_per_s": 11.4, "resistivity_times_mean_free_path_1e-16_ohm_m2": 29.1, "lowest_plasma_frequency_eV": 0.63, "highest_plasma_frequency_eV": 5.37, "resistivity_times_mean_free_path_along_best_axis_1e-16_ohm_m2": 19.5, "resistivity_times_mean_free_path_along_worst_axis_1e-16_ohm_m2": null}, "structure": {"cell": {"a": 3.682, "c": 25.255}, "sites": [["Bi", "3a", 0, 0, 0], ["Sc", "3b", 0, 0, 0.5], ["S", "6c", 0, 0, 0.1101]], "relaxed_in": "r²SCAN", "starting_structure": "a calculated one from the Alexandria database"}, "ground_state": {"method": "r²SCAN", "program": "dft", "energy_above_hull_meV_per_atom": 50, "magnetic_order": "none"}, "notes_on_the_results": {"notes": ["The plasma frequency is 5.37 eV in the ab plane and 0.63 along c, with a root mean square of 4.40.", "The resistivity times λ is 19.5 × 10⁻¹⁶ Ω m² in the ab plane and 1300 along c, with a harmonic mean of 29.1. A product of over 999 isn't given as a value, since it is only rough, and the k-mesh's noise can make it far too low."]}, "run_times": {"this_property": ["r²SCAN single point with band energies, 4 runs (4 atoms, 578 k-points): from 9 s (bands at 88 k-points) to 13 s (bands at 320 k-points) on 4 vCPUs (AMD EPYC), summing to 46 s.", "r²SCAN single point with band energies (4 atoms, 578 k-points, bands at 598 k-points): 8 s on 16 vCPUs (AMD EPYC).", "BoltzTraP2, band interpolation and Boltzmann transport, 3 runs (4 atoms, 2 bands): from 5 s (88 irreducible k-points) to 8 s (598 irreducible k-points) on 4 vCPUs (Intel Xeon), summing to 19 s.", "Together these used 6.5 vCPU-minutes."]}}